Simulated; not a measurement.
{"formula": "Li2LaCeO2Se2", "space_group": "P4mm", "property": "Bader charges", "method": {"name": "r²SCAN, with Bader's analysis of the density", "program": "our DFT code", "known_error": "In our tests on over 100 crystals, our DFT code's and VASP's mean charges of an element differed by 0.01 e in the median, and by about 0.3 e at most, in perchlorates, where our DFT code's match a calculation with all the electrons."}, "notes": ["A Bader charge is not an oxidation state: in a salt it's usually smaller, and in an alloy it also counts how the atoms share the space.", "Our own script averages the atoms' charges, and gives any maximum of the density on a bond between two like atoms of a non-metal or metalloid to those atoms.", "The remaining notes are on the crystal's structure and ground state.", "r²SCAN leaves the 4f electron of trivalent Ce at the Fermi level, which can make an insulator a metal. A partly filled 4f shell has several states in r²SCAN, and a calculation can end in one that is up to 0.1 eV per atom above the lowest.", "r²SCAN can choose the wrong magnetic order, or give one to a crystal that really has none."], "caution": "The crystal's structure or ground state is in some doubt; see the notes after the results.", "structure": {"cell": {"a": 4.072, "c": 9.053}, "sites": [["Li", "2c", 0.5, 0, 0], ["La", "1a", 0, 0, 0.3679], ["Ce", "1b", 0.5, 0.5, 0.6347], ["O", "2c", 0.5, 0, 0.5037], ["Se", "1a", 0, 0, 0.8306], ["Se", "1b", 0.5, 0.5, 0.1714]], "relaxed_in": "r²SCAN", "starting_structure": "a calculated one from the Open Quantum Materials Database"}, "values": {"mean_charges_e": {"Li": 0.87, "La": 2.06, "Ce": 2.04, "O": -1.34, "Se": -1.58}, "mean_basin_volumes_Å3": {"Li": 3.6, "La": 20.0, "Ce": 19.4, "O": 13.2, "Se": 38.6}}, "ground_state": {"method": "r²SCAN", "program": "our DFT code", "energy_above_hull_meV_per_atom": 0, "magnetic_order": "antiferromagnetic", "kind_of_order_is_decided_in_this_method": false}, "notes_on_the_results": {"notes": ["The remaining notes are on the crystal's structure and ground state.", "The magnetic order is undecided, since the states that were compared may fill their orbitals differently.", "In its magnetic order, a distortion shifts atoms by up to 0.01 Å, which is averaged out in the structure that is given.", "Beside the open 4f shell of trivalent Ce, the gap in r²SCAN usually opens at the 4f levels, and one of this size was typically a third of HSE06's in our tests."]}, "run_times": {"this_property": ["Our DFT code, r²SCAN single point with Bader charges (32 atoms, 72 k-points, spin-polarised): 18 min on 16 vCPUs (Intel Xeon)."]}}